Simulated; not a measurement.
{"formula": "K3GdF6", "space_group": "P2_1/c", "property": "the electronic and static permittivities, Born charges and optical vibrations at Γ", "method": {"name": "the dielectric response, starting from the crystal as relaxed in r²SCAN0", "program": "our DFT code", "run_in": "r²SCAN, with HSE06's ε∞", "as_run": ["A magnet's response isn't set up here in r²SCAN0, so the crystal was relaxed again in r²SCAN. Its cell is then 0.5% larger, and its gap on the k-mesh is 6.32 eV."], "in_general": "Perturbation theory gives the electronic permittivity and, except in most magnets, the Born charges. Where it can't take the ground state's functional, another stands in. Harmonic vibrations give the ions' part. Against measurements, r²SCAN's electronic permittivity was typically 5% off (HSE06's 2%), at worst 31% high or 66% low, and the top frequency 3%. Across 120 crystals, r²SCAN's static permittivity was typically 4% off below 20, and 21% above. Our DFT code gives the electrons' response and force constants. A repeat uses VASP. Our own scripts take slopes where runs give only forces or Berry phases, impose symmetry and sum rules, find the modes, and apply Gonze and Lee's formulas.", "caveats": ["Our DFT code calculated the vibrations at Γ and the Born charges in r²SCAN, from the forces and the Berry phases with atoms moved, for the relaxed crystal, in its magnetic order. Perturbation theory here doesn't take that functional with spin, so the electronic permittivity is HSE06's, on the same structure. In our tests HSE06's electronic permittivity was 5% below the measured one in MnO, and 7 to 25% below PBEsol+U's in four oxides."]}, "notes": ["A magnet's response isn't set up here in r²SCAN0, so the crystal was relaxed again in r²SCAN. Its cell is then 0.5% larger, and its gap on the k-mesh is 6.32 eV.", "Our DFT code calculated the vibrations at Γ and the Born charges in r²SCAN, from the forces and the Berry phases with atoms moved, for the relaxed crystal, in its magnetic order. Perturbation theory here doesn't take that functional with spin, so the electronic permittivity is HSE06's, on the same structure. In our tests HSE06's electronic permittivity was 5% below the measured one in MnO, and 7 to 25% below PBEsol+U's in four oxides."], "caution": "Some of these results are doubtful; see the notes after them.", "values": {"electronic_permittivity": "1.92 (in HSE06, on the structure from r²SCAN)", "static_permittivity": null, "refractive_index": "1.384 (in HSE06, on the structure from r²SCAN)", "birefringence": "0.009 (in HSE06, on the structure from r²SCAN)", "lowest_optical_vibration_at_Γ_in_cm⁻¹": "27 (in r²SCAN)", "highest_vibration_at_Γ_without_the_longitudinal_shift_in_cm⁻¹": "459 (in r²SCAN)", "highest_vibration_at_Γ_with_the_longitudinal_shift_in_cm⁻¹": 459}, "structure": {"cell": {"a": 6.323, "b": 6.589, "c": 10.86, "beta": 124.02}, "sites": [["K", "2a", 0, 0, 0], ["K", "4e", 0.2205, 0.0553, 0.7418], ["Gd", "2d", 0.5, 0, 0.5], ["F", "4e", 0.165, 0.1805, 0.4471], ["F", "4e", 0.2451, 0.7305, 0.4195], ["F", "4e", 0.3992, 0.0681, 0.2733]], "relaxed_in": "r²SCAN0", "starting_structure": "a calculated one from the Materials Project"}, "notes_on_the_results": {"notes": ["Electronic permittivity ε∞, with the ions held: 1.92 along b, and from 1.90 to 1.93 in the plane of a and c, with a mean of 1.92. Well below the gap and above the vibrations, the mean gives a refractive index of 1.384, and the birefringence is 0.009.", "Born charges in e, as means over directions: K1 +1.19, K2 +1.15, Gd +3.43, F1 −1.16 (principal values −1.70, −0.90 and −0.87), F2 −1.16 (principal values −1.73, −0.90 and −0.84), F3 −1.15 (principal values −1.67, −0.97 and −0.82).", "The static permittivity is too unsure to count as a result. It rests on a polar vibration so soft, at 34 cm⁻¹, that a small error in the forces would change it by more than a fifth. As calculated, the static permittivity would be 8.43 along b, and from 6.36 to 21.9 in the plane of a and c, with a mean of 12.2. The lowest vibration that adds 0.1 or more is at 27 cm⁻¹ (kinetic energy 48% F, 37% Gd and 15% K). The polar vibrations' mean frequency, weighted by what each adds and taken over inverse squares, is only roughly 42 cm⁻¹.", "Optical vibrations at Γ, without the longitudinal shift, run from 27 to 459 cm⁻¹, and number 57. The lowest one's kinetic energy is 48% F, 37% Gd and 15% K, and the highest one's 100% F. With the field that a long polar wave brings, the polar vibrations reach 441 cm⁻¹ at most, so the highest frequency is still the 459 of one that isn't polar.", "For comparison, the crystal was relaxed again and calculated wholly in PBEsol. Its volume there is 0.3% smaller. That gives a mean electronic permittivity of 2.07 and no firm static one, with the lowest vibration at 17 cm⁻¹."], "on_the_method": {"caveats": ["The static permittivity is too unsure to count as a result. It rests on a polar vibration so soft, at 34 cm⁻¹, that a small error in the forces would change it by more than a fifth."]}}, "run_times": {"this_calculation": ["Our DFT code, r²SCAN single point (20 atoms, 24 k-points, spin-polarised): 14 s on 4 vCPUs (AMD EPYC).", "Our DFT code, r²SCAN single point (20 atoms, 96 k-points, spin-polarised): 11 s on 16 vCPUs (AMD EPYC).", "Our DFT code, r²SCAN relaxation (20 atoms, 24 k-points, spin-polarised, 4 steps): 13 s on 16 vCPUs (AMD EPYC).", "Our DFT code, r²SCAN single point with band energies, 2 runs (20 atoms, 96 k-points, spin-polarised): 21 s (bands at 86 k-points) and 27 s (bands at 34 k-points) on 16 vCPUs (AMD EPYC).", "Our DFT code, r²SCAN finite-difference Γ-point phonons with their ground state (20 atoms, 24 k-points, spin-polarised): 9.2 min on 16 vCPUs (AMD EPYC).", "Our DFT code, r²SCAN single point with Berry-phase polarisation, 31 runs (20 atoms, 48 k-points, spin-polarised): 49 s to 3.8 min each on 16 vCPUs, summing to 54 min.", "Our DFT code, HSE06 single point (20 atoms, 8 k-points, spin-polarised): 21 s on 16 vCPUs (AMD EPYC).", "Our DFT code, HSE06 DFPT permittivity and Born charges with their ground state (20 atoms, 8 k-points, spin-polarised): 4.4 min on 32 vCPUs (AMD EPYC).", "Our DFT code, PBEsol single point (20 atoms, 24 k-points, spin-polarised): 9 s on 4 vCPUs (AMD EPYC).", "Our DFT code, PBEsol single point (20 atoms, 96 k-points, spin-polarised): 16 s on 16 vCPUs (AMD EPYC).", "Our DFT code, PBEsol relaxation (20 atoms, 24 k-points, spin-polarised, 4 steps): 10 s on 16 vCPUs (AMD EPYC).", "Our DFT code, PBEsol single point with band energies, 2 runs (20 atoms, 96 k-points, spin-polarised): 12 s (bands at 39 k-points) and 24 s (bands at 86 k-points) on 16 vCPUs (AMD EPYC).", "Our DFT code, PBEsol DFPT Γ-point phonons, permittivity and Born charges with their ground state (20 atoms, 24 k-points, spin-polarised): 12 min on 16 vCPUs (Intel Xeon).", "Together these used 23 vCPU-hours."]}}